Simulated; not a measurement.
{"formula": "Ba5AlIr2O11", "space_group": "Pnma", "property": "orbital make-up of the electronic states", "method": {"name": "r²SCAN, with Löwdin's projections of the states", "program": "our DFT code", "known_error": "In our tests on 61 crystals, our DFT code and VASP agreed within 0.05 eV on a centre and 1 point on a share nine times in ten, but another choice of orbitals often changes a share by 10 to 60% of itself, and typically moves a centre by 0.1 eV, or by 0.3 for an early metal's d and 0.7 for a metal's p."}, "notes": ["Our DFT code projects the states on free atoms' orbitals, made orthogonal by Löwdin's method, and our own script averages over energy, so counts and shares are approximate.", "A shell's centre is the mean energy of the middle 80% of its filled states, over all its element's atoms, and its marks are the means around their 10% and 90% points. Its count includes its share of the bonds, so a formally empty shell has one too.", "What a shell has below the lowest energy that is counted, as in the 2s bands of N, O and F, is left out, so its count can be short.", "Energies are from the valence-band top, and states are counted down to −12 eV, or −17 for Ba 5p. A shell may have gaps between its marks, so its centre is a mean and needn't be a level. Weight in a distant band can pull a mark far out, and the centre too.", "The shares of the highest filled and the lowest empty state are means over any states that are degenerate with them. Those within 0.3 eV can differ, since a flatter band nearby can outweigh that state.", "The rest of the states lies in shells that aren't named, such as most elements' outer s, or in no orbital, as between the atoms. Most metals' empty p shells aren't projected on, so their neighbours' counts and shares take in part of that weight.", "The empty d shell of Ba is projected on for the shares, and not for the counts.", "The d shell of Ba is wide enough to take in part of the neighbours' states, so its weight in the filled states can be too high.", "These states are calculated without spin–orbit coupling, which would split Ba 5p and Ir 5d.", "The remaining notes are on the crystal's structure and ground state.", "The magnetic orders were compared without spin–orbit coupling, which is strong on Ir, and can change which is lowest.", "r²SCAN can choose the wrong magnetic order, or give one to a crystal that really has none."], "caution": "The crystal's structure or ground state is in some doubt; see the notes after the results.", "structure": {"cell": {"a": 18.73, "b": 5.75, "c": 11.14}, "sites": [["Ba", "4c", 0.0266, 0.25, 0.1045], ["Ba", "4c", 0.0754, 0.25, 0.4699], ["Ba", "4c", 0.248, 0.25, 0.8692], ["Ba", "4c", 0.3268, 0.25, 0.5426], ["Ba", "4c", 0.3609, 0.25, 0.1863], ["Al", "4c", 0.1876, 0.25, 0.2349], ["Ir", "4c", 0.0622, 0.25, 0.7867], ["Ir", "4c", 0.4368, 0.25, 0.7923], ["O", "4c", 0.1496, 0.25, 0.6863], ["O", "4c", 0.2275, 0.25, 0.0938], ["O", "4c", 0.247, 0.25, 0.3542], ["O", "4c", 0.3977, 0.25, 0.9537], ["O", "4c", 0.4689, 0.25, 0.615], ["O", "8d", 0.0147, 0.0177, 0.6711], ["O", "8d", 0.1005, 0.0161, 0.8909], ["O", "8d", 0.1345, -0.0017, 0.246]], "relaxed_in": "r²SCAN", "starting_structure": "a measured one from the Crystallography Open Database"}, "values": {"filled_shells": {"Ba 5p": {"electrons_per_atom": 5.9, "centre_eV": -12.0, "lower_mark_eV": -12.4, "upper_mark_eV": -10.8}, "Al 3p": {"electrons_per_atom": 0.7, "centre_eV": -3.9, "lower_mark_eV": -6.8, "upper_mark_eV": -2.3}, "Ir 5d": {"electrons_per_atom": 6.5, "centre_eV": -4.26, "lower_mark_eV": -7.0, "upper_mark_eV": -0.3}, "O 2p": {"electrons_per_atom": 5.1, "centre_eV": -3.34, "lower_mark_eV": -6.3, "upper_mark_eV": -1.5}}, "shares_within_0.3_eV_of_the_valence_band_top_percent": {"Ir 5d": 47, "O 2p": 46, "Ba 5d": 4, "the rest": 2}, "shares_within_0.3_eV_of_the_conduction_band_bottom_percent": {"Ir 5d": 53, "O 2p": 40, "Ba 5d": 4, "the rest": 2}, "shares_of_the_highest_filled_state_percent": {"O 2p": 52, "Ir 5d": 44, "Ba 5d": 2, "the rest": 2}, "shares_of_the_lowest_empty_state_percent": {"Ir 5d": 50, "O 2p": 42, "Ba 5d": 5, "the rest": 2}}, "ground_state": {"method": "r²SCAN", "program": "our DFT code", "energy_above_hull_meV_per_atom": 0, "magnetic_order": "antiferromagnetic"}, "notes_on_the_results": {"notes": ["The highest energy at which Ba 5p holds most of the states is −11.48 eV, and the next band begins 3.85 eV above that.", "The remaining notes are on the crystal's structure and ground state.", "The ground state's band edges weren't searched for again with spin–orbit coupling, so its gap with that may be too wide.", "Without a U, the gap in r²SCAN of a compound with moments on an open d shell can be several times too narrow."]}, "run_times": {"this_property": ["Our DFT code, r²SCAN single point with density of states, 2 runs (152 atoms, 3×3×3 k-mesh, 75-point k-mesh for the density of states, spin-polarised): 23 to 25 min each on 32 vCPUs (AMD EPYC).", "Of these, the runs added for the analysis of the shells (methods run: r²SCAN) used 13 vCPU-hours.", "Of these, the runs added for the analysis of the band edges (methods run: r²SCAN) used 12 vCPU-hours.", "A calculation may also rest on runs that weren't added for it."]}}